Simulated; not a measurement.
{"material": "amorphous Sn₅₅Ge₂₈Zn₁₇ oxide", "family": "amorphous oxide semiconductors", "design": {"base": "Sn", "second": "Zn", "second_percent": 17, "third": "Ge", "third_percent": 28, "fourth": null, "fourth_percent": 0}, "nominal_atomic_percent": {"Ge": 9.89, "O": 64.66, "Sn": 19.43, "Zn": 6.01}, "method": "One cell of this glass, which learned potentials quenched from the melt and DFT then relaxed. One cell's values scatter about the glass's. Springs kept the hot anions from pairing. So fast a quench leaves more disorder than a real glass has, and the composition may really crystallise or unmix. VASP then calculated the cells in r²SCAN+rVV10 at one k-point, without spin. A cell counts as relaxed if no force is over 0.15 eV/Å. A learned potential proposes how the ions follow a strain or a field, and directions in which it slides are pinned. That can leave one cell's modulus a fifth too high. The moduli are Voigt's averages, an upper bound. Neighbours are counted within 1.32 times the cation's usual distance to its three nearest anions, and their means are over the cations. The mean bond length averages each kind of bond's median. The formation energy is from the elements' crystals and molecules, whose runs had their own cutoff and k-meshes, with no correction. The electrons' responses are plain r²SCAN's. The spectrum is of independent electrons on a finer mesh, with the empty bands raised by HSE06's shift. Tauc's line is fitted where α is 30,000 to 200,000 per cm, and no gap is given where it ends well below the cells' lowest transitions. The index is at 633 nm, from ε∞ in a finite field, with that spectrum's dispersion.", "check_against_measurements": {"summary": "Against measurements on dense films and bulk glasses of oxides and oxynitrides, this method's mean error, and its root-mean-square error in a change, were: density 1% low and 5% (45 cases); Young's modulus 18% low and 21% (29 cases); index 1% high and 3% (34 cases); dielectric constant κ 3% low and 37% (76 cases); Tauc gap 13% low and 23% (31 cases, and 1 with no value). Over amorphous materials of all sorts, they were 1% high and 2% for 50 bond lengths, and 1% high and 13% for 53 coordination numbers. No formation energy or thermal conductivity was compared.", "properties": {"density": {"bar": "met", "least_change_taken_as_resolved": "12%"}, "Young's modulus": {"bar": "missed, with an error in a change of 21% (23% among films), against a bar of 11% and 64% for predicting no change", "least_change_taken_as_resolved": "26%"}, "refractive index": {"bar": "missed, with an error in a change of 4.1% among films, against a bar of 3.5% and 19% for predicting no change", "least_change_taken_as_resolved": "7%"}, "dielectric constant κ": {"bar": "missed, with an error in a change of 37% (45% among films), against a bar of 15% and 90% for predicting no change", "least_change_taken_as_resolved": "57%"}, "mean bond length": {"bar": "missed, with an error in a change of 2.7% among films, against a bar of 2% and 22% for predicting no change", "least_change_taken_as_resolved": "4%"}, "mean coordination number": {"bar": "missed, with an error in a change of 13% (15% among films), against a bar of 10% and 69% for predicting no change", "least_change_taken_as_resolved": "17%"}}}, "atoms_in_the_cell": {"Ge": 10, "O": 66, "Sn": 20, "Zn": 6}, "density_g_per_cm3": 5.865, "youngs_modulus_gpa": 115.121, "mean_coordination": 5.333, "mean_bond_length_angstrom": 1.998, "formation_energy_ev_per_atom": -1.724, "bulk_modulus_gpa": 104.922, "shear_modulus_gpa": 43.701, "failures": [], "structure_from_the_learned_potential": {"cubic_cell_side_angstrom": 10.899, "positions_angstrom": {"Ge": [[3.55, 4.181, 8.471], [3.806, 9.676, 2.204], [8.136, 0.657, 10.839], [10.389, 8.07, 8.682], [8.3, 4.631, 7.589], [2.782, 1.856, 10.589], [1.529, 5.572, 3.872], [0.251, 1.526, 4.598], [6.654, 8.44, 4.331], [5.475, 6.22, 7.217]], "O": [[8.446, 0.747, 4.22], [4.272, 0.166, 3.213], [4.675, 4.981, 0.707], [6.778, 1.652, 10.237], [10.735, 10.719, 4.529], [10.877, 3.762, 0.276], [6.069, 2.816, 2.045], [7.576, 9.396, 5.706], [1.499, 7.14, 4.613], [5.121, 3.424, 9.116], [5.988, 4.727, 6.275], [2.339, 9.809, 4.784], [8.892, 5.235, 6.083], [2.592, 10.404, 1.237], [9.417, 4.979, 8.921], [4.186, 5.881, 8.46], [10.728, 10.806, 1.642], [9.737, 8.304, 3.943], [3.84, 3.325, 6.911], [0.586, 6.758, 9.229], [3.564, 0.781, 9.354], [9.293, 0.326, 7.467], [9.539, 6.284, 0.523], [9.615, 1.341, 10.331], [8.711, 7.741, 8.874], [3.147, 5.27, 3.175], [7.836, 2.961, 7.573], [2.433, 8.858, 9.752], [6.186, 7.481, 2.713], [1.734, 1.618, 5.562], [1.277, 10.763, 7.572], [10.536, 8.319, 6.932], [0.89, 8.006, 1.463], [3.646, 8.03, 2.845], [1.885, 4.374, 5.126], [9.006, 8.77, 1.443], [4.145, 6.312, 5.753], [0.284, 2.757, 8.252], [4.492, 1.781, 0.435], [1.166, 0.938, 10.373], [7.278, 10.062, 10.421], [10.157, 2.491, 5.673], [2.813, 8.335, 7.088], [6.978, 5.57, 8.376], [2.54, 3.453, 9.798], [7.955, 0.462, 1.674], [7.638, 4.456, 0.079], [5.113, 9.797, 8.735], [9.179, 2.646, 1.939], [7.233, 9.596, 3.127], [1.877, 4.933, 7.953], [0.555, 2.375, 3.158], [5.583, 4.962, 3.734], [2.259, 2.29, 1.329], [6.526, 0.921, 6.694], [0.179, 5.486, 2.765], [5.162, 9.727, 0.994], [7.49, 3.031, 4.705], [8.464, 5.485, 2.919], [5.092, 8.974, 5.027], [10.637, 9.599, 9.621], [5.977, 7.836, 7.371], [7.384, 7.012, 5.058], [4.132, 2.465, 4.304], [6.54, 7.234, 0.08], [4.131, 10.889, 6.676]], "Sn": [[3.23, 8.026, 5.094], [0.452, 4.495, 9.33], [3.378, 0.66, 4.983], [5.329, 0.128, 10.28], [5.861, 3.471, 0.112], [0.237, 1.862, 1.254], [9.268, 4.506, 1.374], [4.052, 4.35, 5.057], [5.973, 9.816, 6.864], [10.767, 0.784, 8.682], [7.564, 2.013, 2.979], [10.161, 7.262, 2.263], [4.773, 6.128, 2.283], [6.999, 8.755, 1.221], [1.08, 9.54, 0.284], [9.321, 10.132, 3.078], [3.029, 10.02, 8.221], [7.432, 5.056, 4.61], [7.97, 6.316, 10.019], [8.403, 1.547, 6.174]], "Zn": [[1.107, 3.318, 6.565], [8.99, 7.908, 5.861], [0.695, 9.661, 5.969], [4.048, 2.117, 2.379], [2.408, 7.03, 8.476], [5.804, 2.635, 7.418]]}}, "structure_relaxed_by_dft": {"cubic_cell_side_angstrom": 10.88, "positions_angstrom": {"Ge": [[3.542, 4.167, 8.46], [3.801, 9.661, 2.203], [8.126, 0.664, 10.808], [10.381, 8.047, 8.672], [8.3, 4.609, 7.571], [2.772, 1.854, 10.585], [1.525, 5.539, 3.849], [0.242, 1.537, 4.588], [6.641, 8.424, 4.32], [5.475, 6.206, 7.212]], "O": [[8.43, 0.741, 4.218], [4.279, 0.173, 3.205], [4.67, 4.977, 0.692], [6.766, 1.657, 10.204], [10.722, 10.705, 4.508], [10.863, 3.765, 0.282], [6.059, 2.815, 2.04], [7.565, 9.38, 5.702], [1.491, 7.118, 4.585], [5.112, 3.416, 9.102], [5.977, 4.702, 6.264], [2.338, 9.796, 4.764], [8.892, 5.223, 6.064], [2.586, 10.397, 1.236], [9.414, 4.969, 8.903], [4.179, 5.871, 8.459], [10.701, 10.796, 1.639], [9.707, 8.285, 3.944], [3.825, 3.308, 6.898], [0.6, 6.741, 9.248], [3.552, 0.79, 9.335], [9.278, 0.307, 7.452], [9.522, 6.282, 0.52], [9.602, 1.359, 10.304], [8.695, 7.721, 8.844], [3.144, 5.248, 3.149], [7.829, 2.939, 7.572], [2.417, 8.851, 9.741], [6.182, 7.466, 2.702], [1.739, 1.621, 5.533], [1.276, 10.752, 7.56], [10.536, 8.285, 6.917], [0.887, 7.989, 1.46], [3.644, 8.006, 2.834], [1.893, 4.357, 5.114], [8.996, 8.754, 1.437], [4.141, 6.298, 5.746], [0.282, 2.75, 8.251], [4.484, 1.775, 0.441], [1.162, 0.935, 10.364], [7.272, 10.044, 10.392], [10.138, 2.486, 5.689], [2.808, 8.322, 7.08], [6.971, 5.556, 8.352], [2.533, 3.461, 9.803], [7.934, 0.46, 1.663], [7.625, 4.451, 0.081], [5.114, 9.793, 8.726], [9.132, 2.638, 1.901], [7.216, 9.589, 3.117], [1.87, 4.916, 7.926], [0.498, 2.416, 3.15], [5.576, 4.956, 3.718], [2.249, 2.294, 1.35], [6.511, 0.913, 6.678], [0.172, 5.462, 2.738], [5.152, 9.714, 0.984], [7.484, 3.025, 4.695], [8.445, 5.482, 2.908], [5.078, 8.951, 5.024], [10.607, 9.586, 9.607], [5.957, 7.829, 7.386], [7.358, 6.99, 5.062], [4.151, 2.457, 4.308], [6.529, 7.225, 0.072], [4.126, 10.87, 6.665]], "Sn": [[3.213, 8.007, 5.088], [0.461, 4.484, 9.324], [3.383, 0.658, 4.973], [5.32, 0.14, 10.266], [5.854, 3.467, 0.108], [0.226, 1.87, 1.25], [9.258, 4.504, 1.372], [4.054, 4.34, 5.047], [5.962, 9.793, 6.854], [10.747, 0.784, 8.665], [7.546, 2.002, 2.975], [10.139, 7.247, 2.267], [4.765, 6.119, 2.271], [6.988, 8.748, 1.211], [1.065, 9.537, 0.292], [9.302, 10.112, 3.076], [3.024, 10.008, 8.212], [7.424, 5.046, 4.6], [7.955, 6.3, 9.997], [8.386, 1.535, 6.164]], "Zn": [[1.132, 3.312, 6.57], [8.97, 7.881, 5.869], [0.687, 9.652, 5.96], [4.037, 2.133, 2.382], [2.425, 7.018, 8.482], [5.794, 2.626, 7.407]]}}, "run_times": ["melt and quench on the learned potential PET-MAD-S 1.6 (with VASP's single points, to correct its pressure), 6 runs (99 to 102 atoms): 2,810 to 5,430 s each on 16 vCPUs (AMD EPYC, Intel Xeon).", "r²SCAN+rVV10 relaxation in VASP, 6 runs (99 to 102 atoms): 716 to 4,748 s each on 16 vCPUs (AMD EPYC, Intel Xeon).", "r²SCAN response to a field in VASP, 4 runs (99 to 102 atoms): 1,765 to 3,299 s each on 16 vCPUs (AMD EPYC, Intel Xeon).", "r²SCAN+rVV10 force constants in VASP, 4 runs (99 to 102 atoms): 2,009 to 2,977 s each on 16 vCPUs (AMD EPYC, Intel Xeon).", "r²SCAN+rVV10 elastic constants in VASP, with no result: 4,917 s on 16 vCPUs (AMD EPYC).", "HSE06 levels in VASP, 4 runs (99 to 102 atoms): 291 to 439 s each on 16 vCPUs (AMD EPYC, Intel Xeon).", "r²SCAN optical spectrum in VASP, 4 runs (99 to 102 atoms): 1,715 to 2,138 s each on 16 vCPUs (AMD EPYC, Intel Xeon).", "r²SCAN+rVV10 elastic constants in VASP, 5 runs (99 to 102 atoms): 2,103 to 3,541 s each on 16 vCPUs (AMD EPYC).", "r²SCAN response to a field in VASP (again, by damped steps, as the Born charges had missed their sum rule) (99 atoms): 3,962 s on 16 vCPUs (Intel Xeon)."]}